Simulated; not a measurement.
{"formula": "Sr5Pt2Ag", "space_group": "I4/mcm", "property": "core-level shift in X-ray photoemission", "of": {"line": "Pt 4f", "reference": "platinum, in space group 225"}, "method": {"name": "r²SCAN without spin–orbit coupling, with a core electron lifted to the Fermi level on one atom in a supercell of 64 atoms, and the valence electrons relaxed (ΔSCF). Our own script subtracts the reference crystal's result", "program": "VASP 6.6.1", "known_error": "In our tests on 43 lines of metals it missed the measured shifts by 0.3 eV on average, and Pd's and Pt's in intermetallics were about 0.6 too high."}, "notes": ["A positive shift is a higher binding energy than the reference's. The initial-state part is from the level's depth in the ground state, and the screening part is positive where the hole is screened less well than in the reference. Satellites, vibrations and surfaces are left out.", "The level's depth is from the crystal's own cell, and the screening part from two runs of the supercell with the same settings, with the hole and without. There the hole's atom is a species of its own, and the others may have softer PAW files.", "The reference was calculated at its measured structure."], "structure": {"cell": {"a": 8.2, "c": 15.383}, "sites": [["Sr", "4c", 0, 0, 0], ["Sr", "16l", 0.1693, 0.6693, 0.1333], ["Pt", "8h", 0.3754, 0.8754, 0], ["Ag", "4a", 0, 0, 0.25]], "relaxed_in": "r²SCAN", "starting_structure": "a guess, made by putting other elements into another crystal's structure, and relaxing or resizing it with learned potentials"}, "values": {"binding_energy_from_the_fermi_level_eV": 71.29, "binding_energy_shift_eV": 0.22, "initial_state_part_eV": -0.62, "screening_part_eV": 0.85, "counted_from": "the Fermi level", "reference_counted_from": "the Fermi level"}, "ground_state": {"method": "r²SCAN", "program": "our DFT code", "energy_above_hull_meV_per_atom": 2, "magnetic_order": "none"}, "run_times": {"this_property": ["VASP, r²SCAN ground state with its core levels, 2 runs: 17 s (1 atom, 24×24×24 k-mesh) and 6.8 min (16 atoms, 200 k-points) on 16 vCPUs.", "VASP, r²SCAN ΔSCF core-level binding energy from a ground state and a core-hole run, 2 runs: 4.8 min (27 atoms, 4×4×4 k-mesh) and 34 min (64 atoms, 18 k-points) on 16 vCPUs (AMD EPYC).", "Together these used 12 vCPU-hours.", "Its runs, timed or not, include those on its reference."]}}